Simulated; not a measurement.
{"formula": "LiCa7Ge3H3", "space_group": "Pnma", "property": "point defect", "of": {"defect": "H vacancy", "site": ["H", "4c", 0.2479, 0.25, 0.0408]}, "method": {"name": "DD-RSH-CAM supercell at one k-point, with the atoms held where r²SCAN left them after a search in PBEsol, and corrected for its size", "program": "VASP 6.6.1, with our DFT code for the band gap and the permittivities, and pydefect 0.10.1 for the correction", "known_error": "Seven anion vacancies' levels were 0.2 eV from measured ones on average."}, "notes": ["Charges from +1 to −1 were calculated, in a supercell of 112 atoms whose images lie 13.1 Å apart. There, at one mean-value k-point, away from Γ, VASP relaxed nine defect structures with PBEsol, and then, with r²SCAN, the best at each charge that the defect held. A relaxation stops, often at its first step in the second functional, once it is predicted to gain under 4 meV more in the first or 8 meV in the second, and that gain is counted. One that runs out of steps may have up to 50 meV left. The size correction (after Kumagai and Oba) uses a static permittivity of 21 to 31 by axis. Of three sites it is on the one that is lowest at a charge of +1, by 0.17 and 0.36 eV in PBEsol. Its other charges were started only there, and on another site its levels may differ."], "caution": "Some of these results are doubtful; see the notes after them.", "structure": {"cell": {"a": 9.822, "b": 13.714, "c": 8.727}, "sites": [["Li", "4c", 0.135, 0.25, 0.2443], ["Ca", "4c", 0.3838, 0.25, 0.8047], ["Ca", "8d", 0.0892, 0.1101, 0.945], ["Ca", "8d", 0.1135, 0.6105, 0.6698], ["Ca", "8d", 0.1847, 0.119, 0.5457], ["Ge", "4c", 0.3929, 0.25, 0.4235], ["Ge", "8d", 0.1317, 0.5251, 0.2875], ["H", "4c", 0.0234, 0.25, 0.4597], ["H", "4c", 0.1334, 0.25, 0.748], ["H", "4c", 0.2479, 0.25, 0.0408]], "relaxed_in": "r²SCAN", "starting_structure": "a calculated one from the Materials Project"}, "values": {"host_band_gap_eV": 1.24, "stable_charges": [1, 0, -1], "transition_levels": [{"charges": "+1/0", "above_valence_band_eV": 0.57, "below_conduction_band_eV": 0.67}, {"charges": "0/-1", "above_valence_band_eV": 1.16, "below_conduction_band_eV": 0.08}]}, "ground_state": {"method": "r²SCAN", "program": "our DFT code", "energy_above_hull_meV_per_atom": 0, "magnetic_order": "none"}, "notes_on_the_results": {"notes": ["VASP then ran DD-RSH-CAM on three of the defect's structures and on the perfect cell, with the atoms held. Those are the states that were stable in r²SCAN or might become so, and the hybrid hasn't tested any other charge. The valence-band top is the perfect cell's highest level, moved by r²SCAN's step from its k-point to the true top, and the gap of 1.2 eV is DD-RSH-CAM's by our DFT code. DD-RSH-CAM's share of exact exchange falls from 100% at short range to 9% at long range, which is the inverse of the crystal's electronic permittivity, and is half way between at 0.4 Å.", "As the Fermi level rises through the gap, the defect's charge goes from +1 to 0, then −1. (+1/0) lies 0.57 eV above the valence-band top and 0.67 eV below the conduction-band bottom. (0/−1) lies 1.16 eV above the valence-band top and 0.08 eV below the conduction-band bottom.", "Counting from the valence-band top, the study from r²SCAN's energies, in HSE06's gap of 1.2 eV, has (+1/0) at 0.46 eV; (0/−1) at 1.19 eV. That puts (+1/0) 0.78 eV and (0/−1) 0.05 eV below HSE06's conduction-band bottom.", "At a charge of +1, its nearest Li (at first 2.09 Å away) moves about 0.15 Å outwards, and its nearest Ca (at first 2.46 Å away) moves about 0.1 Å outwards. At a charge of 0, with one unpaired electron and 75% of the atoms' spin on five Ca, two Ge and one Li, its nearest Li (at first 2.09 Å away) moves about 0.05 Å outwards, and its nearest Ca (at first 2.46 Å away) moves about 0.05 Å outwards. At a charge of −1, its nearest Li (at first 2.09 Å away) moves about 0.05 Å inwards, and its nearest Ca (at first 2.46 Å away) moves about 0.05 Å inwards.", "Not every starting structure settled in the search for a distortion that traps an electron at a charge of +1, so a lower state at a charge of 0 may have been missed.", "The level (0/−1) lies so near the conduction-band bottom that the charge −1 may not be stable.", "The remaining notes are on the crystal's structure and ground state.", "At its size, the gap in r²SCAN is typically 20 to 40% too narrow, by our tests, and can be under half the real one."]}, "run_times": {"this_property": ["Our DFT code, r²SCAN DFPT permittivity and Born charges with their ground state (56 atoms, 24 k-points, further k-points of its own for the field's response): 12 min on 16 vCPUs (Intel Xeon).", "Our DFT code, RPA@r²SCAN dielectric matrix at one q-point with its ground state (56 atoms, 1 k-point, 4,904 empty bands, 100 eV screening cutoff): 24 min on 16 vCPUs (Intel Xeon).", "Our DFT code, DD-RSH-CAM single point (56 atoms, 4 k-points): 5.9 min on 32 vCPUs (Intel Xeon).", "Our DFT code, DD-RSH-CAM's screened stand-in single point with band energies (56 atoms, 4 k-points, bands at 1 k-point): 7.2 min on 32 vCPUs (Intel Xeon).", "Our DFT code, r²SCAN single point (56 atoms, 8 k-points): 48 s on 4 vCPUs (Intel Xeon).", "Our DFT code, HSE06 single point with band energies (56 atoms, 4 k-points, bands at 1 k-point): 3.8 min on 32 vCPUs (Intel Xeon).", "Our DFT code, r²SCAN single point with band energies (56 atoms, 24 k-points, bands at 4 k-points): 18 s on 16 vCPUs (AMD EPYC).", "Our DFT code, r²SCAN DFPT Γ-point phonons, permittivity and Born charges with their ground state (56 atoms, 24 k-points, further k-points of its own for the field's response): 9.5 min on 16 vCPUs (AMD EPYC).", "pydefect, finite-size charge corrections, 10 runs: 2 to 3 s each on 4 vCPUs (AMD EPYC), summing to 23 s.", "Its runs, timed or not, include those on the perfect crystal, and the semilocal search for the defect's structures."]}}